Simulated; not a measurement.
{"formula": "Sr3MoN4", "space_group": "Pbca", "property": "Bader charges", "method": {"name": "r²SCAN, with Bader's analysis of the density", "program": "our DFT code", "known_error": "In our tests on over 100 crystals, our DFT code's and VASP's mean charges of an element differed by 0.01 e in the median, and by about 0.3 e at most, in perchlorates, where our DFT code's match a calculation with all the electrons."}, "notes": ["A Bader charge is not an oxidation state: in a salt it's usually smaller, and in an alloy it also counts how the atoms share the space.", "Our own script averages the atoms' charges, and gives any maximum of the density on a bond between two like atoms of a non-metal or metalloid to those atoms.", "The remaining notes are on the crystal's structure and ground state.", "The gap in r²SCAN is typically 20 to 30% too narrow, by our tests."], "values": {"mean_charges_e": {"Sr": 1.5, "Mo": 2.05, "N": -1.64}, "mean_basin_volumes_Å3": {"Sr": 18.7, "Mo": 11.9, "N": 19.9}}, "structure": {"cell": {"a": 9.725, "b": 11.564, "c": 10.504}, "sites": [["Sr", "8c", 0.0271, 0.1032, 0.1254], ["Sr", "8c", 0.1337, 0.6449, 0.027], ["Sr", "8c", 0.1936, 0.116, 0.7119], ["Mo", "8c", 0.1905, 0.1123, 0.3996], ["N", "8c", 0.0583, 0.0074, 0.3422], ["N", "8c", 0.1115, 0.2237, 0.5033], ["N", "8c", 0.1877, 0.531, 0.5042], ["N", "8c", 0.2149, 0.6783, 0.2633]], "relaxed_in": "r²SCAN", "starting_structure": "a measured one from the Crystallography Open Database"}, "ground_state": {"method": "r²SCAN", "program": "our DFT code", "energy_above_hull_meV_per_atom": 0, "magnetic_order": "none"}, "run_times": {"this_property": ["Our DFT code, r²SCAN single point with Bader charges (64 atoms, 36 k-points): 56 s on 16 vCPUs (AMD EPYC)."]}}